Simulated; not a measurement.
{"formula": "Nb4AuAlC2", "space_group": "P-6m2", "property": "relaxed structure and formation energy", "method": {"name": "r²SCAN", "program": "dft", "known_error": "On alloys and other crystals with few anions or none in our tests, it missed measured formation enthalpies by 0.05 eV per atom and volumes by 1.5% on average. Its competing phases and elements may have used any of our builds. Put on one zero, their energies agreed within 0.13 meV per atom in nine of ten, but about one magnetic run in fifty ended in another state."}, "notes": ["A learned potential took the relaxation's first steps, and DFT finished it. No distortion of lower symmetry was looked for, except any that an order of spins or orbitals brings, so the crystal may be unstable against one.", "The values with spin–orbit coupling rest on a further run, with no atom moved. All the others leave it out.", "The hull is built from a list of measured and predicted phases of these elements, in the same method. Most of those were relaxed by a learned potential and then loosely by DFT, which in a few left the potential's cell as it was.", "In our tests the cohesive energies of 22 transition metals missed by 0.4 eV per atom on average, and a compound carries its elements' errors in proportion.", "The states at the Fermi level are averaged over about 0.1 eV.", "A label such as Nb1 counts that element's sites, in the structure's order.", "Our list of phases has no other structure of this formula, so none was compared."], "values": {"formation_energy_eV_per_atom": -0.535, "energy_above_hull_meV_per_atom": 24, "cohesive_energy_eV_per_atom": 6.53, "band_gap_eV": 0.0, "states_at_fermi_level_per_eV_per_atom": 0.37, "unenhanced_sommerfeld_coefficient_mJ_per_K2_per_mol_of_atoms": 0.86, "density_g_per_cm3": 8.69, "volume_Å3_per_atom": 14.8, "magnetic_order": "none", "formation_energy_with_spin_orbit_eV_per_atom": -0.543, "band_gap_with_spin_orbit_eV": 0.0, "states_at_fermi_level_with_spin_orbit_per_eV_per_atom": 0.37, "dimensions_of_bonding": 3, "is_polar": false, "nearest_neighbours_Å": {"Nb–C": 2.17, "Nb–Al": 2.88, "Nb–Au": 2.89}, "neighbours": {"Nb1": "3 C at 2.19 Å, 3 Al at 2.88 Å and 9 Nb (3 at 3.02 and 6 at 3.15 Å)", "Nb2": "3 C at 2.17 Å, 3 Au at 2.89 Å and 9 Nb (3 at 3.02 and 6 at 3.15 Å)", "Au": "6 Nb at 2.89 Å and 6 Au at 3.15 Å [anticuboctahedron]", "Al": "6 Nb at 2.88 Å and 6 Al at 3.15 Å [anticuboctahedron]", "C": "6 Nb (3 at 2.17 and 3 at 2.19 Å) [CNb₆ octahedron]"}, "lowest_mixture_of_other_formulas": [{"formula": "Nb2AuC", "space_group": "P6_3/mmc", "share_of_atoms": 0.333, "formation_energy_eV_per_atom": -0.472, "structure_is_from": "our own calculations"}, {"formula": "Nb2AuAl3", "space_group": "P6_3/mmc", "share_of_atoms": 0.25, "formation_energy_eV_per_atom": -0.522, "structure_is_from": "OQMD"}, {"formula": "Nb6C5", "space_group": "C2/m", "share_of_atoms": 0.229, "formation_energy_eV_per_atom": -0.699, "structure_is_from": "the Materials Project"}, {"formula": "Nb2C", "space_group": "Pnma", "share_of_atoms": 0.188, "formation_energy_eV_per_atom": -0.591, "structure_is_from": "the Materials Project"}], "energy_above_that_mixture_meV_per_atom": 24}, "structure": {"cell": {"a": 3.147, "c": 13.799}, "sites": [["Nb", "2g", 0, 0, 0.338], ["Nb", "2h", "1/3", "2/3", 0.1632], ["Au", "1a", 0, 0, 0], ["Al", "1d", "1/3", "2/3", 0.5], ["C", "2i", "2/3", "1/3", 0.249]], "relaxed_in": "r²SCAN", "before_relaxation": {"source": "a calculated one from the Open Quantum Materials Database", "space_group": "P-6m2", "cell": {"a": 3.166, "c": 13.848}, "sites": [["Nb", "2g", 0, 0, 0.3393], ["Nb", "2h", "1/3", "2/3", 0.1644], ["Au", "1a", 0, 0, 0], ["Al", "1d", "1/3", "2/3", 0.5], ["C", "2i", "2/3", "1/3", 0.2504]]}}, "notes_on_the_results": {"notes": ["Through its 3 C, each Nb shares edges with 3 Nb, and corners with 9 Nb (Nb–C–Nb 92 to 179°). That count leaves out Au and Al.", "The formation energy is relative to bcc Nb, fcc Au, fcc Al and graphite.", "No lower state came from starting with parallel spins."]}, "run_times": {"relaxation_and_ground_state": ["The learned potential PET-MAD, first guess at the structure, which DFT may not use (8 atoms): 11 s on 4 vCPUs (AMD EPYC).", "r²SCAN single point, 5 runs (8 atoms): from 7 s to 17 s (both of those: 363 k-points, spin-polarised, light settings) on 4 vCPUs, summing to 61 s.", "r²SCAN relaxation (8 atoms, 432 k-points, 6 steps): 27 s on 4 vCPUs (Intel Xeon).", "r²SCAN single point with band energies (8 atoms, 441 k-points, bands at 164 k-points): 35 s on 4 vCPUs (Intel Xeon).", "r²SCAN single point with density of states (8 atoms, 243 k-points, 1,944-point k-mesh for the density of states): 21 s on 4 vCPUs (Intel Xeon).", "r²SCAN+SOC single point with density of states (8 atoms, 243 k-points, 1,944-point k-mesh for the density of states): 35 s on 16 vCPUs (Intel Xeon).", "Together these used 20 vCPU-minutes."]}}